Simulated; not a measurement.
{"formula": "Mn2Si(P2O7)2", "space_group": "C2/c", "property": "Bader charges", "method": {"name": "r²SCAN+U (U = 1.7 eV on Mn), with Bader's analysis of the density", "program": "our DFT code", "known_error": "In our tests on over 100 crystals, our DFT code's and VASP's mean charges of an element differed by 0.01 e in the median, and by about 0.3 e at most, in perchlorates, where our DFT code's match a calculation with all the electrons."}, "notes": ["Sites are numbered by element in the order of the structure's list, and are given only where an element's atoms differ by 0.05 e or more.", "A Bader charge is not an oxidation state: in a salt it's usually smaller, and in an alloy it also counts how the atoms share the space.", "Our own script averages the atoms' charges, and gives any maximum of the density on a bond between two like atoms of a non-metal or metalloid to those atoms.", "The remaining notes are on the crystal's structure and ground state.", "In our tests on oxides of divalent Mn or Ni, the gap in r²SCAN with a U was mostly too narrow, by up to 1.8 eV.", "r²SCAN+U can choose the wrong magnetic order, or give one to a crystal that really has none."], "values": {"mean_charges_e": {"Mn": 1.63, "Si": 3.38, "P": 3.9, "O": -1.59}, "charges_of_unlike_sites_e": {"O1": -1.64, "O2": -1.65, "O3": -1.6, "O4": -1.54, "O5": -1.55, "O6": -1.57, "O7": -1.57}, "mean_basin_volumes_Å3": {"Mn": 10.2, "Si": 2.7, "P": 2.8, "O": 16.1}}, "structure": {"cell": {"a": 17.14, "b": 5.072, "c": 12.411, "beta": 103.35}, "sites": [["Mn", "8f", 0.2461, 0.1544, 0.1313], ["Si", "4e", 0, 0.8511, 0.25], ["P", "8f", 0.1218, 0.3583, 0.6324], ["P", "8f", 0.1338, 0.169, 0.4147], ["O", "8f", 0.0433, 0.3363, 0.6765], ["O", "8f", 0.0636, 0.037, 0.3296], ["O", "8f", 0.0914, 0.2156, 0.5153], ["O", "8f", 0.1393, 0.3591, 0.1177], ["O", "8f", 0.153, 0.426, 0.3697], ["O", "8f", 0.1891, 0.1942, 0.7014], ["O", "8f", 0.2015, 0.0238, 0.9529]], "relaxed_in": "r²SCAN+U (U = 1.7 eV on Mn)", "starting_structure": "a measured one from the Crystallography Open Database"}, "ground_state": {"method": "r²SCAN+U", "program": "our DFT code", "energy_above_hull_meV_per_atom": 0, "magnetic_order": "antiferromagnetic"}, "run_times": {"this_property": ["Our DFT code, r²SCAN+U single point with Bader charges (42 atoms, 96 k-points, spin-polarised): 2.0 min on 16 vCPUs (AMD EPYC)."]}}